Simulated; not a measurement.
{"formula": "ErPtGe2", "space_group": "Immm", "property": "relaxed structure and formation energy", "method": {"name": "r²SCAN", "program": "our DFT code", "known_error": "On compounds of trivalent lanthanides with 4f in the core in our tests, it missed measured volumes by 1.5% and five formation enthalpies by 0.1 eV per atom on average. Its competing phases and elements may have used one too. Put on one zero, their energies agreed within 0.13 meV per atom in nine of ten, but about one magnetic run in fifty ended in another state."}, "notes": ["The values with spin–orbit coupling rest on a further run, with no atom moved. All the others leave it out. In our tests on six compounds, our DFT code and VASP differed by 0.01 eV per atom on average in the coupling's effect on the formation energy. The coupling's change in the states at the Fermi level is from a coarse mesh of k-points, which in our tests left it up to 0.06 per eV per atom off.", "The hull is built from a list of measured and predicted phases of these elements, in the same method. Most of those were relaxed by a learned potential and then loosely by DFT, which in a few left the potential's cell as it was.", "The states at the Fermi level are averaged over about 0.1 eV.", "A label such as Er1 counts that element's sites, in the structure's order.", "The formation energy is relative to hcp Er (taken without spin, though weak 5d moments would lower that metal by about 20 meV per atom in r²SCAN with 4f frozen), fcc Pt and diamond Ge.", "Our list of phases has no other structure of this formula, so none was compared.", "Er is calculated as trivalent, with its 4f electrons held in the core, so their moment and levels are left out. Its PAW file is pslibrary's, regenerated with an added f projector that was set by agreement with VASP.", "Holding 4f in the core leaves false steps in formation energy from one lanthanide to the next. The energy above the hull mostly cancels these steps. A frozen 4f shell overstates the lanthanides' contraction.", "Its values with spin–orbit coupling are our DFT code's without it, plus the changes that VASP finds in r²SCAN, since our DFT code can't add it with our PAW files that hold 4f electrons in the core."], "structure": {"cell": {"a": 4.278, "b": 8.661, "c": 16.394}, "sites": [["Er", "4g", 0, 0.2363, 0], ["Er", "4i", 0, 0, 0.2001], ["Pt", "8l", 0, 0.2479, 0.3526], ["Ge", "4i", 0, 0, 0.4279], ["Ge", "4j", 0.5, 0, 0.0736], ["Ge", "8l", 0, 0.3497, 0.2024]], "relaxed_in": "r²SCAN", "before_relaxation": {"source": "a measured one from the Crystallography Open Database", "space_group": "Immm", "cell": {"a": 4.273, "b": 8.662, "c": 16.2}, "sites": [["Er", "4g", 0, 0.2405, 0], ["Er", "4i", 0, 0, 0.1866], ["Pt", "8l", 0, 0.254, 0.3534], ["Ge", "4i", 0, 0, 0.4247], ["Ge", "4j", 0.5, 0, 0.0848], ["Ge", "8l", 0, 0.3415, 0.2091]]}}, "values": {"formation_energy_eV_per_atom": -0.913, "energy_above_hull_meV_per_atom": 21, "band_gap_eV": 0.0, "states_at_fermi_level_per_eV_per_atom": 0.26, "unenhanced_sommerfeld_coefficient_mJ_per_K2_per_mol_of_atoms": 0.61, "density_g_per_cm3": 11.1, "volume_Å3_per_atom": 18.98, "magnetic_order_without_4f_moments": "none", "formation_energy_with_spin_orbit_eV_per_atom": -0.894, "band_gap_with_spin_orbit_eV": 0.0, "states_at_fermi_level_with_spin_orbit_per_eV_per_atom": 0.26, "dimensions_of_bonding": 3, "is_polar": false, "nearest_neighbours_Å": {"Ge–Ge": 2.36, "Pt–Ge": 2.47, "Er–Ge": 2.97}, "neighbours": {"Er1": "10 Ge (4 at 3.20, 4 at 3.34 and 2 at 3.46 Å) and 4 Pt at 3.23 Å", "Er2": "8 Ge (4 at 2.97, 2 at 2.98 and 2 at 3.03 Å) and 6 Pt (4 at 3.18 and 2 at 3.30 Å)", "Pt": "5 Ge at 2.47 to 2.62 Å and 5 Er (2 at 3.18, 2 at 3.23 and 1 at 3.30 Å)", "Ge1": "1 Ge at 2.36 Å, 2 Pt at 2.48 Å and 4 Er at 3.34 Å [4 more Ge at 3.29 Å]", "Ge2": "1 Ge at 2.41 Å, 2 Pt at 2.50 Å and 6 Er (2 at 2.98 and 4 at 3.20 Å)", "Ge3": "3 Pt (2 at 2.47 and 1 at 2.62 Å), 1 Ge at 2.60 Å and 4 Er (2 at 2.97, 1 at 3.03 and 1 at 3.46 Å) [4 more Ge at 3.16 to 3.29 Å]"}, "shortest_distances_of_other_pairs_Å": {"Er–Er": 3.87, "Pt–Pt": 3.99}, "lowest_mixture_of_other_formulas": [{"formula": "ErPtGe", "space_group": "Pnma", "share_of_atoms": 0.75, "formation_energy_eV_per_atom": -1.245, "structure_is_from": "the Materials Project"}, {"formula": "Ge", "share_of_atoms": 0.25}], "energy_above_that_mixture_meV_per_atom": 21}, "measured": ["Measured at an unlisted temperature: a = 4.273 Å, b = 8.662 Å and c = 16.200 Å (Journal of Alloys and Compounds 322, 21, 2001; COD 1526084). The relaxed volume is 1.3% larger. In the measured cell, the relaxed fractional coordinates put every atom within 0.22 Å of its measured place. One Ge atom's nearest Ge in the measured crystal lies at 2.75 Å, and in the relaxed one those two lie 2.41 Å apart. One Ge atom's 2 nearest Er in the measured crystal lie at a mean of 2.70 Å, and in the relaxed one the same atoms lie at a mean of 2.98 Å. Either the calculation or the measurement may be at fault, since published coordinates are often much less sure than the cell.", "The measured magnetic order is antiferromagnetic, with only the Er at the 4i site ordered, at 1.5 K, by neutron diffraction and magnetometry (Gil et al., Journal of Alloys and Compounds, 2001). The calculation holds the 4f electrons of Er in the core, and so leaves out their moments.", "The measured Néel temperature is 2.8 K, by neutron diffraction and magnetometry (Gil et al., Journal of Alloys and Compounds, 2001). The calculation holds the 4f electrons of Er in the core, and so leaves out their moments.", "A real order can be non-collinear, or repeat over a longer distance than any of the few arrangements that are calculated.", "Measured: volume 18.74 Å³/atom (diffraction)."], "notes_on_the_results": {"notes": ["DFT reaches this structure both by itself and after a learned potential has taken the relaxation's first steps. No distortion of lower symmetry was looked for, except any that an order of spins or orbitals brings, so the crystal may be unstable against one.", "The relaxed crystal is itself among the listed phases, one from the Materials Project, and the Materials Project or the COD lists a sample in its space group.", "No lower state came from starting with parallel spins.", "Its electrons could fill whole bands, but these overlap the next by at least 1.62 eV."]}, "run_times": {"relaxation_and_ground_state": ["The learned potential PET-OMat, first guess at the structure, which DFT may not use (16 atoms): 8 s on 4 vCPUs (AMD EPYC).", "Our DFT code, r²SCAN single point, 3 runs (16 atoms): from 28 s (135 k-points, light settings) to 42 s (40 k-points, spin-polarised) on 4 vCPUs (AMD EPYC), summing to 1.8 min.", "Our DFT code, r²SCAN single point, 3 runs (16 atoms): from 11 s to 14 s (both of those: 135 k-points, spin-polarised, light settings) on 16 vCPUs (AMD EPYC), summing to 38 s.", "Our DFT code, r²SCAN relaxation, 3 runs (16 atoms): from 14 s (60 k-points, 6 steps) to 29 s (288 k-points, 5 steps) on 16 vCPUs (AMD EPYC), summing to 62 s.", "Our DFT code, r²SCAN single point with band energies (16 atoms, 135 k-points, bands at 123 k-points): 22 s on 16 vCPUs (AMD EPYC)."]}}